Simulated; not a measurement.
{"formula": "AgCr2Te4", "space_group": "Fd-3m", "property": "surface energy and work function", "of": {"face": "(1 1 0)", "termination": "half a plane of Cr, with Te at 0.19 Å beneath it as cut"}, "method": {"name": "r²SCAN+rVV10 on a slab", "program": "dft", "known_error": "In our r²SCAN tests on four faces of Fe and Ni, work functions were 0.25 to 1.0 eV too low, and Fe's mean surface energy matched measurement; other magnets' are untested."}, "notes": ["The slab was started in the crystal's magnetic order, and no other was tried at the face.", "The surface stress is rough: in our test on one face of a metal, it went from 0.8 to 1.9 N/m with the mesh and the thickness.", "The moments are sizes, for each element's outermost atoms, however deep those lie. Each is within a sphere whose radius is about 0.4 of its atom's shortest bond, so a change in that bond at the face changes the value by that alone.", "The cut leaves half of one plane on each side, and a face that ends in a whole plane can have very different values.", "The cut breaks 6.5 Cr–Te (2.73 Å) and 4.3 Ag–Te (2.71 Å) bonds per nm², for the two new faces together.", "The slab is bare and stoichiometric. A learned potential (PET-OMat) chose its cut and starting positions, from which r²SCAN+rVV10 relaxed it. A reconstruction may have been missed, and no other thickness was tried.", "The values leave out spin–orbit coupling.", "The remaining notes are on the crystal's structure and ground state.", "r²SCAN+rVV10 can give a metal moments that are too large, or that the real one lacks, and can choose the wrong order."], "caution": "Some of these results are doubtful; see the notes after them.", "structure": {"origin_choice": 2, "cell": {"a": 11.422}, "sites": [["Ag", "8a", 0.125, 0.125, 0.125], ["Cr", "16d", 0.5, 0.5, 0.5], ["Te", "32e", 0.2618, 0.2618, 0.2618]], "relaxed_in": "r²SCAN+rVV10", "starting_structure": "a measured one from the Crystallography Open Database", "slab": {"atoms": 42, "thickness_A": 12.1, "surface_cell": {"a": 8.08, "b": 11.42, "gamma": 90.0}}}, "values": {"surface_energy_J_per_m2": 0.79, "work_function_eV": 4.56, "tensile_surface_stress_averaged_over_directions_N_per_m": 0.2, "outer_atoms_move_out_from_slab_middle_A": {"Cr": -0.22}, "moment_within_spheres_of_topmost_atoms_μB": {"Cr": 3.49}, "their_moment_within_spheres_in_the_crystal_μB": {"Cr": 3.11}}, "ground_state": {"method": "r²SCAN+rVV10", "program": "dft", "energy_above_hull_meV_per_atom": 0, "magnetic_order": "ferromagnetic"}, "notes_on_the_results": {"notes": ["Relaxing forms new Ag–Ag bonds of 2.92 Å.", "It moves Ag atoms by up to 2.1 Å, so the values are of a face that has rearranged, and may no longer end as it was cut.", "Another cut of this face gives 0.79 J/m², as the mean of its two sides.", "Another cut of this face gives 0.76 J/m², as the mean of its two sides.", "The remaining notes are on the crystal's structure and ground state.", "Spin–orbit coupling takes the ground state's density of states at the Fermi level from 0.37 to 0.29 per eV per atom."]}, "run_times": {"this_property": ["The learned potential PET-OMat, first guess at the structure, which DFT may not use (14 atoms): 11 s on 4 vCPUs (AMD EPYC).", "The learned potential PET-OMat, screening and relaxations of candidate slabs, 4 runs (at most 96 atoms): from 80 s (1 face) to 4.9 min (8 faces) on 16 vCPUs, summing to 9.3 min.", "r²SCAN+rVV10 relaxation in a fixed cell, 6 runs (spin-polarised, cell with vacuum): from 67 s (28 atoms, 25 k-points, 4 steps) to 11 min (42 atoms, 20 k-points, 14 steps) on 16 vCPUs (AMD EPYC), summing to 30 min.", "r²SCAN+rVV10 relaxation in a fixed cell (84 atoms, 12 k-points, spin-polarised, cell with vacuum, 13 steps): 13 min on 32 vCPUs (AMD EPYC).", "r²SCAN+rVV10 single point, 13 runs (spin-polarised): from 59 s (14 atoms, 490 k-points) to 13 min (84 atoms, 20 k-points, cell with vacuum) on 16 vCPUs (AMD EPYC), summing to 40 min.", "Together these used 28 vCPU-hours.", "These runs were for 7 cuts of its faces together."]}}